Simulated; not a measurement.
{"formula": "Ba5Sr7", "space_group": "Pmm2", "property": "electric field gradients and quadrupole couplings", "method": {"name": "r²SCAN", "program": "dft", "known_error": "In our tests on 74 crystals, none a known magnet or with a U, 83 quadrupole couplings lay typically 10% from the measured ones, but small ones can be far off, and in four salts with nearly degenerate d orbitals Fe's Mössbauer splittings were mostly 1.6 to 3 times too large."}, "notes": ["The gradients are those of the magnetic state, whose order, uneven filling of the orbitals or slight distortion can give a site a gradient or an asymmetry that the structure's symmetry forbids."], "caution": "Some of these results are doubtful; see the notes after them.", "structure": {"cell": {"a": 4.382, "b": 13.242, "c": 12.746}, "sites": [["Ba", "1a", 0, 0, 0], ["Ba", "2g", 0, 0.3374, 0.4869], ["Ba", "2h", 0.5, 0.1652, 0.7393], ["Sr", "1a", 0, 0, 0.4799], ["Sr", "1d", 0.5, 0.5, 0.2309], ["Sr", "1d", 0.5, 0.5, 0.75], ["Sr", "2g", 0, 0.3351, 0.9935], ["Sr", "2h", 0.5, 0.1703, 0.2415]], "relaxed_in": "r²SCAN", "starting_structure": "a calculated one from the Alexandria database"}, "values": {"sites": null}, "ground_state": {"method": "r²SCAN", "program": "dft", "energy_above_hull_meV_per_atom": 2, "magnetic_order": "antiferromagnetic", "kind_of_order_is_decided_in_this_method": false}, "notes_on_the_results": {"notes": ["The gradients are for atoms at rest. Vzz is the tensor's principal value of largest size, in 10²¹ V/m², and η its asymmetry. C_Q is the size of eQVzz/h, for ¹³⁷Ba, which has spin 3/2 and Q = +236 mb (Stone, IAEA, INDC(NDS)-0833, 2021). A site's number counts its element's sites in the structure's order. None is given as a value, since a gradient at Ba didn't settle.", "The gradient at Ba1 didn't settle, since its Vzz of about +3.44 changes by 2.00 on a coarser mesh of k-points.", "The gradient at Ba2 didn't settle, since its Vzz of about −3.48 changes by 0.91 on a coarser mesh of k-points.", "The gradient at Ba3 didn't settle, since its Vzz of about −2.74 changes by 1.95 on a coarser mesh of k-points.", "Vzz at other sites: Sr1 +1.00, Sr2 −1.35, Sr3 +0.22, Sr4 +0.26 (with η = 0.90, so of unsure sign), Sr5 −0.88. Vzz at Sr is unsure, since it changes much with the k-points.", "At another element's site that isn't called unsure, a coarser mesh of k-points may change the gradient by up to a quarter, or by 0.04 × 10²¹ V/m² where it is small.", "The remaining notes are on the crystal's structure and ground state.", "Only some starts reach its moments, and DFT often gives such a metal moments that the real one lacks, so this one's may not be real.", "In the search of magnetic orders, one start lost its moments as it relaxed, and ended about 11 meV per atom below the ground state that is given, in another structure. So the crystal has a lower form."]}, "run_times": {"this_property": ["r²SCAN single point with electric field gradients, with its SCF unconverged, 2 runs (24 atoms, 132 k-points, spin-polarised): 17 to 31 min each on 16 vCPUs (AMD EPYC).", "r²SCAN single point with electric field gradients (24 atoms, 132 k-points, spin-polarised): 21 min on 32 vCPUs (AMD EPYC).", "r²SCAN single point with electric field gradients (24 atoms, 84 k-points, spin-polarised): 40 min on 16 vCPUs (AMD EPYC).", "Together these used 35 vCPU-hours."]}}